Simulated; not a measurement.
{"formula": "Ti3Rh4In", "space_group": "Pmma", "property": "electric field gradients and quadrupole couplings", "method": {"name": "r²SCAN", "program": "dft", "known_error": "In our tests on 74 crystals, 83 quadrupole couplings of various elements lay typically 10% from the measured ones, and within 25% four times in five, though small ones can be far off."}, "notes": ["The gradients are for atoms at rest. Vzz is the tensor's principal value of largest size. A coupling is the size of eQVzz/h, for the isotope's tabulated quadrupole moment Q (Stone, IAEA, INDC(NDS)-0833, 2021). A site's number counts its element's sites in the structure's order.", "Spin–orbit coupling is left out, which can move the gradients at and beside In. In our tests it moved some heavy elements' by next to nothing, and Bi's in Bi₂Se₃ by over half."], "caution": "Some of these results are doubtful; see the notes after them.", "structure": {"cell": {"a": 8.956, "b": 6.021, "c": 4.507}, "sites": [["Ti", "2a", 0, 0, 0], ["Ti", "2e", 0.25, 0, 0.4678], ["Ti", "2f", 0.25, 0.5, 0.4641], ["Rh", "4h", 0, 0.2369, 0.5], ["Rh", "4k", 0.25, 0.2394, 0.9512], ["In", "2b", 0, 0.5, 0]], "relaxed_in": "r²SCAN", "starting_structure": "a calculated one from the Alexandria database"}, "values": {"sites": {"Ti1": {"Vzz_1e21_V_per_m2": 2.06, "asymmetry": 0.44, "isotope": "49Ti", "quadrupole_coupling_size_MHz": 12.3, "highest_NQR_line_MHz": 2.58}, "Ti2": {"Vzz_1e21_V_per_m2": 0.26, "asymmetry": 0.19, "isotope": "49Ti", "quadrupole_coupling_size_MHz": 1.57, "highest_NQR_line_MHz": 0.336}, "Ti3": {"Vzz_1e21_V_per_m2": -1.59, "asymmetry": 0.22, "isotope": "49Ti", "quadrupole_coupling_size_MHz": 9.49, "highest_NQR_line_MHz": 2.02}, "Rh1": {"Vzz_1e21_V_per_m2": 3.49, "asymmetry": 0.19}, "Rh2": {"Vzz_1e21_V_per_m2": 3.28, "asymmetry": 0.02}, "In": {"Vzz_1e21_V_per_m2": -1.72, "asymmetry": 0.57, "Vzz_axis": "along a", "isotope": "115In", "quadrupole_coupling_size_MHz": 32.2, "highest_NQR_line_MHz": 5.21}}}, "ground_state": {"method": "r²SCAN", "program": "dft", "energy_above_hull_meV_per_atom": 34, "magnetic_order": "none"}, "notes_on_the_results": {"notes": ["By Löwdin's projections, In's p orbital along the axis of Vzz holds 0.90 electrons, and the two across it 0.87 each on average. These counts move charge from anions to cations, so they compare only between sites with like neighbours, and to about 0.03 electron. In our tests an imbalance of under 0.2 electron followed the gradient poorly.", "At Ti1, Ti2, Ti3, Rh1 and Rh2, a coarser mesh of k-points may change the gradient by up to a quarter, or by 0.04 × 10²¹ V/m² where it is small.", "The remaining notes are on the crystal's structure and ground state.", "Started from a learned potential's guess instead, DFT relaxes the crystal into another form, with space group P4/mmm and 15.14 Å³ per atom, which is 7 meV per atom lower.", "Another structure of this formula, one built by analogy with a form of Rh₄Zn₃In, in space group R-3m, lies 31 meV per atom below the crystal."]}, "run_times": {"this_property": ["r²SCAN single point with electric field gradients, 2 runs (16 atoms): 34 s (378 k-points) and 44 s (756 k-points) on 16 vCPUs (Intel Xeon).", "r²SCAN single point (16 atoms, 378 k-points): 41 s on 16 vCPUs (Intel Xeon).", "Together these used 32 vCPU-minutes."]}}